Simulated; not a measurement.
{"series": "Ru(CH3C(CH)CHC(CH2)CH3)*, on the clean faces of conductors", "what_changes": "the face", "about": "These values are gathered from the members' own records, and the series may have further members that aren't given here. A pair of members is compared in the methods that have both. The methods disagree on it if two put it in opposite orders, each by more than any stated margin, and it's otherwise too close to tell if one is within that margin. Signs are counted likewise. A percentage is null where the mean size is within the margin. Agreement between methods doesn't show that they're right.", "quantities": [{"quantity": "the energy of Ru(solid) + 7 CH4(g) → Ru(CH3C(CH)CHC(CH2)CH3)* + 9 H2(g), in eV", "methods_and_checks": ["Plane-wave PAW DFT. rev-vdW-DF2 made the structures and vibrations, from starts that learned potentials proposed, and r²SCAN+rVV10, optB88-vdW and RPBE are single points on those structures. optB88-vdW is close kin to rev-vdW-DF2, so their agreement shows little, and RPBE has no dispersion, so it binds large fragments too weakly. A star marks what is adsorbed. Each fragment is alone in its cell on a clean face, where a film that grows is crowded and rough. Energies are electronic, with no zero-point energy unless they say so. Against 9 binding energies of H, O and small molecules on Ru, Rh and Ir, derived from measurements, the mean absolute error was 0.33 eV (29% of the mean size) in rev-vdW-DF2, 0.49 (43%) in r²SCAN+rVV10, 0.33 (29%) in optB88-vdW and 0.29 (25%) in RPBE. In rev-vdW-DF2, all of them were too strong. RPBE's error is mostly that of NH₃ and two alkanes, which it binds too weakly or not at all. In rev-vdW-DF2, 7 differences between them of over 0.2 eV (0.61 on average) were 25% off, and 100% had the right sign. So rev-vdW-DF2 missed our pass mark (0.2 eV and 25%, with differences under 50% off and 85% right in sign). Trends between faces are barely tested. No measured case had a halogen, a precursor or a large ligand, or was on Mo or a compound. In all 26 whole reactions that were checked against tabulated enthalpies (of metal halides, carbonyls and RuO₄), all four methods put the way from the gaseous precursor to the film too far uphill, by a mean 1.6 to 1.9 eV a molecule (47% to 57% of the mean size). Their spread doesn't show this error, and how it's shared among the steps is unknown."], "members": [{"member": "Ru(0001)", "rev-vdW-DF2": 5.89, "r²SCAN+rVV10": 6.43, "optB88-vdW": 5.89, "RPBE": 8.44}, {"member": "Ru(10-15)", "rev-vdW-DF2": 4.02, "r²SCAN+rVV10": 4.4, "optB88-vdW": 4.09, "RPBE": 6.51}], "agreement": {"margin": 0.05, "all methods but RPBE": {"on_each_member's_sign": {"agree": 2, "disagree": 0}, "on_each_pair's_order": {"agree": 1, "disagree": 0}}, "all methods": {"on_each_member's_sign": {"agree": 2, "disagree": 0}, "on_each_pair's_order": {"agree": 1, "disagree": 0}}, "r²SCAN+rVV10 against rev-vdW-DF2": {"on_each_member's_sign": {"agree": 2, "disagree": 0}, "on_each_pair's_order": {"agree": 1, "disagree": 0}, "mean_difference": 0.46, "mean_absolute_difference_as_percent_of_the_mean_size": 9.3, "mean_absolute_difference_in_changes_between_members_as_percent_of_their_mean_size": 8.6}, "optB88-vdW against rev-vdW-DF2": {"on_each_member's_sign": {"agree": 2, "disagree": 0}, "on_each_pair's_order": {"agree": 1, "disagree": 0}, "mean_difference": 0.035, "mean_absolute_difference_as_percent_of_the_mean_size": 0.7, "mean_absolute_difference_in_changes_between_members_as_percent_of_their_mean_size": 3.7}, "RPBE against rev-vdW-DF2": {"on_each_member's_sign": {"agree": 2, "disagree": 0}, "on_each_pair's_order": {"agree": 1, "disagree": 0}, "mean_difference": 2.52, "mean_absolute_difference_as_percent_of_the_mean_size": 50.9, "mean_absolute_difference_in_changes_between_members_as_percent_of_their_mean_size": 3.2}}}]}